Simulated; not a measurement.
{"formula": "RbK3Zn2Pb2", "space_group": "Pm", "property": "Bader charges", "method": {"name": "r²SCAN, with Bader's analysis of the density", "program": "our DFT code", "known_error": "In our tests on over 100 crystals, our DFT code's and VASP's mean charges of an element differed by 0.01 e in the median, and by about 0.3 e at most, in perchlorates, where our DFT code's match a calculation with all the electrons."}, "notes": ["A Bader charge is not an oxidation state: in a salt it's usually smaller, and in an alloy it also counts how the atoms share the space.", "Our own script averages the atoms' charges, and gives any maximum of the density on a bond between two like atoms of a non-metal or metalloid to those atoms.", "The values leave out spin–orbit coupling.", "The remaining notes are on the crystal's structure and ground state.", "Without spin–orbit coupling, the gap in r²SCAN of a compound of Pb, Bi or Po can be far wider than the real one, as it is in PbTe and Bi₂Te₃."], "values": {"mean_charges_e": {"Rb": 0.69, "K": 0.73, "Zn": -0.23, "Pb": -1.21}, "mean_basin_volumes_Å3": {"Rb": 33.4, "K": 26.8, "Zn": 34.4, "Pb": 58.6}}, "structure": {"cell": {"a": 6.801, "b": 6.506, "c": 7.073, "beta": 106.68}, "sites": [["Rb", "1a", 0, 0, 0], ["K", "1a", 0.343, 0, 0.6644], ["K", "1b", 0.0543, 0.5, 0.3488], ["K", "1b", 0.7081, 0.5, 0.6805], ["Zn", "2c", 0.531, 0.2501, 0.1727], ["Pb", "1a", 0.7719, 0, 0.4364], ["Pb", "1b", 0.2815, 0.5, 0.9158]], "relaxed_in": "r²SCAN", "starting_structure": "a calculated one from the Open Quantum Materials Database"}, "ground_state": {"method": "r²SCAN", "program": "our DFT code", "energy_above_hull_meV_per_atom": 7, "magnetic_order": "none"}, "run_times": {"this_property": ["Our DFT code, r²SCAN single point with Bader charges (8 atoms, 150 k-points): 28 s on 4 vCPUs (AMD EPYC)."]}}